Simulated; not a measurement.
{"formula": "C8H11FN6O7", "space_group": "Cc", "property": "effective masses", "method": {"name": "r²SCAN+rVV10 without spin–orbit coupling or phonons, as the bare bands' conductivity masses, averaged over each edge's carriers at 300 K", "program": "The DFT code and BoltzTraP2 26.3.1"}, "notes": ["A carrier's mass is the harmonic mean over directions.", "The distance to the next band is the least at one k-point, among the states within 0.1 eV of the edge.", "A density-of-states mass gives the effective density of states at 300 K, and can lie under the conductivity mass where a band isn't parabolic.", "Values are capped at 50 mₑ. A heavier mass is only rough, and the interpolation's noise can make it far too light.", "Coordinates of k are in the reciprocal axes of the conventional cell.", "The remaining notes are on the crystal's structure and ground state.", "In a crystal of molecules, the gap in r²SCAN+rVV10 was typically 35 to 45% narrower than by G₀W₀ in our tests."], "caution": "Some of these results are doubtful; see the notes after them.", "values": {"electron_mass_mₑ": 28, "electron_masses_by_direction_mₑ": {"at 19° from [101]": 11, "at 21° from [10−1]": "over 50", "along b": "over 50"}, "electron_density_of_states_mass_mₑ": 17, "effective_density_of_conduction_states_at_300_K_per_cm3": 1.7e+21, "conduction_bottom_at": "near k = (0.06, 0.83, 0.22)", "distance_to_the_next_conduction_band_eV": 0.0, "hole_mass_mₑ": 20, "hole_masses_by_direction_mₑ": {"along c": 7.0, "normal to the bc plane": "over 50", "along b": "over 50"}, "hole_density_of_states_mass_mₑ": 15, "effective_density_of_valence_states_at_300_K_per_cm3": 1.5e+21, "valence_top_at": "zone-boundary point k = (0, 0, 0.5)", "distance_to_the_next_valence_band_eV": 0.0}, "structure": {"cell": {"a": 9.589, "b": 27.719, "c": 4.686, "beta": 110.09}, "sites": [["C", "4a", 0, 0.0677, 0], ["C", "4a", 0.037, 0.152, 0.9634], ["C", "4a", 0.1004, 0.0682, 0.2846], ["C", "4a", 0.1232, 0.2845, 0.1992], ["C", "4a", 0.1481, 0.3316, 0.2979], ["C", "4a", 0.173, 0.112, 0.4128], ["C", "4a", 0.2439, 0.3413, 0.6057], ["C", "4a", 0.2868, 0.2539, 0.669], ["H", "4a", 0.0488, 0.2758, -0.0275], ["H", "4a", 0.1706, 0.2111, 0.3069], ["H", "4a", 0.224, 0.4423, 0.662], ["H", "4a", 0.2094, 0.4936, 0.5084], ["H", "4a", 0.3071, 0.0832, 0.82], ["H", "4a", 0.3135, 0.1465, 0.7749], ["H", "4a", 0.3841, 0.306, 0.9891], ["H", "4a", 0.3761, 0.0101, 0.1833], ["H", "4a", 0.3953, 0.3897, 0.1211], ["H", "4a", 0.4396, 0.4644, 0.3944], ["H", "4a", 0.5022, 0.0307, 0.0883], ["O", "4a", 0.1055, 0.4113, 0.1658], ["O", "4a", 0.21, 0.4766, 0.6929], ["O", "4a", 0.2746, 0.3808, 0.7356], ["O", "4a", 0.3495, 0.22, 0.8277], ["O", "4a", 0.3943, 0.0269, 0.0149], ["O", "4a", 0.4877, 0.1431, 0.3388], ["O", "4a", 0.5029, 0.3094, 0.3152], ["N", "4a", 0.0755, 0.369, 0.0887], ["N", "4a", 0.1361, 0.1523, 0.2465], ["N", "4a", 0.1899, 0.2478, 0.3748], ["N", "4a", 0.2709, 0.1137, 0.6922], ["N", "4a", 0.3066, 0.3006, 0.7673], ["N", "4a", 0.4706, 0.3907, 0.3388], ["F", "4a", 0.129, 0.0284, 0.4582]], "relaxed_in": "r²SCAN+rVV10", "starting_structure": "a measured one from the Crystallography Open Database"}, "ground_state": {"method": "r²SCAN+rVV10", "program": "dft", "energy_above_hull_meV_per_atom": 228, "magnetic_order": "none"}, "notes_on_the_results": {"notes": ["Electrons, whose edge lies at a point near k = (0.06, 0.83, 0.22): 11.3 mₑ at 19° from [101], 56 at 21° from [10−1] and over 1500 along b, with a harmonic mean of 28.1. Their density-of-states mass, with all bands and valleys, is 16.9 mₑ. At the edge's own wavevector, the next band lies 0.11 eV higher. Among the states within 0.1 eV of the edge, that vertical distance falls to zero.", "Holes, whose edge lies at the zone-boundary point k = (0, 0, 0.5): 7.02 mₑ along c, 200 normal to the bc plane and 530 along b, with a harmonic mean of 20.1. Their density-of-states mass, with all bands and valleys, is 15.4 mₑ. Two bands meet at the edge, to within 5 meV.", "HSE06 puts the valence top at zone-boundary point k = (0, 1, 0.5), so the holes' masses may differ from these.", "The remaining notes are on the crystal's structure and ground state.", "Its volume ends 8% smaller and its cell's a ends 6% shorter than in the measured structure from which it began. The calculation leaves out thermal and zero-point expansion."], "on_the_method": {"known_error": "We have no test on crystals of molecules or on bands as narrow as its electrons' and holes', whose masses depend strongly on the functional, and whose real carriers often hop as small polarons."}}, "run_times": {"this_property": ["r²SCAN+rVV10 single point with band energies, 5 runs (66 atoms, 20 k-points): from 8 s (bands at 2 k-points) to 5.3 min (bands at 320 k-points) on 16 vCPUs, summing to 10 min.", "BoltzTraP2, band interpolation and Boltzmann transport (66 atoms, 4 bands, 120 irreducible k-points): 2 s on 4 vCPUs (AMD EPYC).", "Together these used 2.7 vCPU-hours."]}}